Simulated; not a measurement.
{"formula": "FeRh4CuAl2", "space_group": "P4/mmm", "property": "relaxed structure and formation energy", "method": {"name": "r²SCAN", "program": "dft", "known_error": "On magnetic metals in our tests, it missed measured formation enthalpies by 0.08 eV per atom and volumes by 2% on average. Its competing phases and elements may have used one too. Put on one zero, their energies agreed within 0.13 meV per atom in nine of ten, but about one magnetic run in fifty ended in another state."}, "notes": ["A learned potential took the relaxation's first steps, and DFT finished it. No distortion of lower symmetry was looked for, except any that an order of spins or orbitals brings, so the crystal may be unstable against one.", "The hull is built from a list of measured and predicted phases of these elements, in the same method. Most of those were relaxed by a learned potential and then loosely by DFT, which in a few left the potential's cell as it was.", "In our tests the cohesive energies of 22 transition metals missed by 0.4 eV per atom on average, and a compound carries its elements' errors in proportion.", "The states at the Fermi level are averaged over about 0.1 eV.", "A label such as Al1 counts that element's sites, in the structure's order.", "Our list of phases has no other structure of this formula, so none was compared.", "r²SCAN puts the magnetic metals Cr, Fe and Co too low in energy beside many of their compounds, so one that has been made can seem unstable, most of all where that element is among its competing phases. In our tests, the formation energies of CoSb, Co₂P, Zr₂Co, HfCo₂, FeGe, FeSi and Cr₃Si lay about 0.1 to 0.2 eV per atom above measured ones, but those of Pt's alloys with Cr or Fe (CrPt₃, FePt, FePt₃ and Fe₃Pt) lay about as far below.", "r²SCAN can give a metal moments that are too large, or that the real one lacks, and can choose the wrong order."], "structure": {"cell": {"a": 4.199, "c": 5.949}, "sites": [["Fe", "1a", 0, 0, 0], ["Rh", "4i", 0, 0.5, 0.2486], ["Cu", "1d", 0.5, 0.5, 0.5], ["Al", "1b", 0, 0, 0.5], ["Al", "1c", 0.5, 0.5, 0]], "relaxed_in": "r²SCAN", "before_relaxation": {"source": "a calculated one from the Open Quantum Materials Database", "space_group": "P4/mmm", "cell": {"a": 4.222, "c": 6.021}, "sites": [["Fe", "1a", 0, 0, 0], ["Rh", "4i", 0, 0.5, 0.2476], ["Cu", "1d", 0.5, 0.5, 0.5], ["Al", "1b", 0, 0, 0.5], ["Al", "1c", 0.5, 0.5, 0]]}}, "values": {"formation_energy_eV_per_atom": -0.673, "energy_above_hull_meV_per_atom": 8, "cohesive_energy_eV_per_atom": 5.36, "band_gap_eV": 0.0, "states_at_fermi_level_per_eV_per_atom": 0.39, "unenhanced_sommerfeld_coefficient_mJ_per_K2_per_mol_of_atoms": 0.91, "density_g_per_cm3": 9.26, "volume_Å3_per_atom": 13.11, "magnetic_order": "ferromagnetic", "kind_of_order_is_decided_in_this_method": true, "net_moment_μB_per_formula_unit": 4.83, "dimensions_of_bonding": 3, "is_polar": false, "nearest_neighbours_Å": {"Fe–Rh": 2.57, "Rh–Al": 2.57, "Rh–Cu": 2.58}, "neighbours": {"Fe": "8 Rh at 2.57 Å and 6 Al at 2.97 Å", "Rh": "2 Fe at 2.57 Å, 4 Al (2 at 2.57 and 2 at 2.58 Å), 2 Cu at 2.58 Å and 6 Rh (1 at 2.96, 4 at 2.97 and 1 at 2.99 Å)", "Cu": "8 Rh at 2.58 Å and 6 Al at 2.97 Å", "Al1": "8 Rh at 2.58 Å, 4 Cu at 2.97 Å and 2 Fe at 2.97 Å", "Al2": "8 Rh at 2.57 Å, 4 Fe at 2.97 Å and 2 Cu at 2.97 Å"}, "lowest_mixture_of_other_formulas": [{"formula": "Rh4CuAl3", "space_group": "R-3m", "share_of_atoms": 0.667, "formation_energy_eV_per_atom": -0.917, "structure_is_by_analogy": true}, {"formula": "Fe3Rh4Cu", "space_group": "R-3m", "share_of_atoms": 0.333, "formation_energy_eV_per_atom": -0.207, "structure_is_by_analogy": true}], "energy_above_that_mixture_meV_per_atom": 8}, "notes_on_the_results": {"notes": ["The formation energy is relative to ferromagnetic bcc Fe, fcc Rh, fcc Cu and fcc Al.", "The relaxed crystal is itself among the listed phases, one from OQMD."]}, "run_times": {"relaxation_and_ground_state": ["The learned potential PET-OMat, first guess at the structure, which DFT may not use (8 atoms): 8 s on 4 vCPUs (AMD EPYC).", "r²SCAN single point, 10 runs: from 10 s (8 atoms, 96 k-points, spin-polarised) to 34 s (8 atoms, 1,152 k-points, spin-polarised) on 4 vCPUs (AMD EPYC), summing to 4.0 min.", "r²SCAN single point, 5 runs (spin-polarised): from 14 s (16 atoms, 250 k-points, light settings) to 71 s (32 atoms, 288 k-points) on 16 vCPUs (AMD EPYC), summing to 2.5 min.", "r²SCAN relaxation, 3 runs (spin-polarised): from 12 s (8 atoms, 392 k-points, 5 steps) to 51 s (32 atoms, 98 k-points, 4 steps) on 16 vCPUs (AMD EPYC), summing to 79 s.", "r²SCAN single point (8 atoms, 400 k-points, spin-polarised, light settings): 28 s on 4 vCPUs (AMD EPYC).", "r²SCAN single point with band energies (8 atoms, 1,152 k-points, bands at 207 k-points, spin-polarised): 18 s on 16 vCPUs (AMD EPYC).", "Together these used 83 vCPU-minutes."]}}